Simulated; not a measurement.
{"formula": "Mn2GeS4", "space_group": "Pnma", "property": "altermagnetism and spin splitting", "method": {"name": "r²SCAN", "program": "dft", "known_error": "Its classing of a given order agreed with a second analysis for all 137 antiferromagnets in our tests, and r²SCAN overstated the largest splitting by 40% in the one metal that we set against photoemission (Yang et al., arXiv:2405.12575)."}, "notes": ["In the calculated order, spins are parallel out to 3.92 Å, and opposed in all of the Mn1–Mn2 pairs at 4.55 Å and in all at 4.60 Å. An element's sites are numbered as they come in the structure. The real crystal's pattern can be another.", "A mean splitting is over a k-mesh with points where symmetry allows no splitting, which in our tests made it typically 5% too low, and can hide most of a small one.", "The remaining notes are on the crystal's structure and ground state.", "r²SCAN can choose the wrong magnetic order, or give one to a crystal that really has none."], "caution": "The crystal's structure or ground state is in some doubt; see the notes after the results.", "structure": {"cell": {"a": 12.717, "b": 7.403, "c": 6.021}, "sites": [["Mn", "4a", 0, 0, 0], ["Mn", "4c", 0.2287, 0.25, 0.4933], ["Ge", "4c", 0.4105, 0.25, 0.9146], ["S", "4c", 0.0702, 0.25, 0.7426], ["S", "4c", 0.4073, 0.25, 0.2789], ["S", "8d", 0.1677, 0.5157, 0.2495]], "relaxed_in": "r²SCAN", "starting_structure": "a calculated one from the Materials Project"}, "values": {"is_altermagnet": true, "largest_spin_moment_within_a_sphere_μB": 4.34, "wave_type": "d", "mean_splitting_in_the_top_1_eV_of_filled_states_eV": 0.021, "mean_splitting_in_the_bottom_1_eV_of_empty_states_eV": 0.02, "largest_splitting_in_those_filled_states_eV": 0.167, "is_clearly_below_other_sorts_of_order": true, "best_other_order_less_best_altermagnet_meV_per_magnetic_atom": 6.5}, "measured": ["Measured: ordered moment 4.7 μB (orthorhombic, for Mn, 4.2 K)."], "ground_state": {"method": "r²SCAN", "program": "dft", "energy_above_hull_meV_per_atom": 0, "magnetic_order": "antiferromagnetic"}, "notes_on_the_results": {"notes": ["It is an altermagnet, of d-wave type. No translation or inversion takes one spin's atoms to the other's, but a twofold screw rotation does. So the two spins' bands are split, with a sign that changes across two surfaces through Γ. Of the orders that were searched, the best that isn't an altermagnet lies 6.5 meV per Mn higher. That compares the best order of each sort on the structure and k-points of the search's rougher runs, and so leaves out what each gains by relaxing. An order that alternates from cell to cell is no altermagnet. For each of the 7 distinct ways to double the cell, the one that is most like this order was also run, with no atom moved from this order's own relaxed structure. The lowest of those, which alternates across the (100) planes, lies 8.6 meV per Mn higher. The energy that is given for the best other order counts the lowest of the doubled cells too.", "The splittings leave out spin–orbit coupling, and are between each band and the same band of the other spin at its k-point. The largest splitting found in the top 1 eV of the filled states is 0.17 eV, between −1.04 and −0.87 eV from the valence top, at a point near k = (0.17, 0.5, 0.33). Bands are paired in order of energy, which understates a splitting where they cross. Here k is in the reciprocal axes of the conventional cell.", "The remaining notes are on the crystal's structure and ground state.", "Without a U, the gap in r²SCAN of a compound with moments on an open d shell can be several times too narrow."]}, "run_times": {"this_property": ["r²SCAN single point, 8 runs (spin-polarised): from 17 s (28 atoms, 32 k-points) to 44 s (56 atoms, 16 k-points) on 16 vCPUs (AMD EPYC), summing to 4.1 min."]}}